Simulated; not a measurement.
{"formula": "Bi3GaS6", "space_group": "Cmc2_1", "property": "lattice thermal conductivity", "of": {"temperature_K": 600}, "method": {"name": "the phonons' Boltzmann equation with three-phonon, four-phonon and isotope scattering, and wave-like tunnelling between branches, on forces from r²SCAN+rVV10", "program": "The DFT code, phono3py 4.13 and FourPhonon 1.3, with our own scripts for the force constants", "known_error": "In our tests near 300 K, some in PBEsol, crystals that were too anharmonic for this method or had imaginary modes came out at 0.3 to 4 times the measured value."}, "notes": ["The crystal is taken as perfectly ordered, and any mixing of its elements on one kind of site, as in a solid solution, would usually lower the conductivity, and greatly if their masses differ widely.", "An element's sites are numbered in the order in which the structure lists them.", "Wavevectors q are in the reciprocal axes of the conventional cell. After ≡ comes the shortest equivalent one.", "The vibrations are calculated without spin–orbit coupling, which can shift them with such heavy atoms.", "The remaining notes are on the crystal's structure and ground state.", "Without spin–orbit coupling, the gap in r²SCAN+rVV10 of a compound of Pb, Bi or Po can be far wider than the real one, as it is in PbTe and Bi₂Te₃.", "With spin–orbit coupling a gap in r²SCAN+rVV10 is usually too narrow, so it needn't be nearer the real one than the gap without."], "caution": "Some of these results are doubtful; see the notes after them.", "values": {"conductivity_W_per_m_K": null}, "structure": {"cell": {"a": 10.984, "b": 13.597, "c": 6.538}, "sites": [["Bi", "4a", 0, 0.1019, 0], ["Bi", "8b", 0.1861, 0.3959, 0.0706], ["Ga", "4a", 0, 0.3022, 0.6146], ["S", "4a", 0, 0.2798, 0.2744], ["S", "4a", 0, 0.4553, 0.7572], ["S", "8b", 0.1608, 0.028, 0.2877], ["S", "8b", 0.1639, 0.2353, 0.7826]], "relaxed_in": "r²SCAN+rVV10", "starting_structure": "a calculated one from the Alexandria database"}, "ground_state": {"method": "r²SCAN+rVV10", "program": "dft", "energy_above_hull_meV_per_atom": 34, "magnetic_order": "none"}, "notes_on_the_results": {"notes": ["The conductivity isn't settled, since at 600 K the calculated widths of its phonons are on average 14.7% of their frequencies, and we trust this perturbation theory only up to 8%. The fitted force constants give no imaginary phonon.", "The solution itself came to 0.48 W/(m K), as a mean over directions. That and the figures below may be far off, and count as no values. In our tests, crystals that were too anharmonic mostly came out at 0.4 to 0.9 times their measured conductivities, but CuI at 4 times. The force constants were fitted to the forces in 70 randomly displaced supercells, with Born charges found by perturbation theory with r²SCAN.", "By direction, the solution came to 0.50 W/(m K) along a, 0.42 along b and 0.53 along c.", "The heat capacity is 1.67 MJ/(m³ K). In displacements as large as classical thermal motion's, the cubic forces are 28% of the harmonic ones. The strongest bonds set that figure, which says little of a loosely held atom. Over all the modes, most of which carry little heat, the phonons' widths are on average 14.7% of their frequencies. Four-phonon collisions make 32% of the scattering of those that carry the heat.", "Half of the heat is carried by phonons below 29 cm⁻¹, and nine tenths below 166, in a spectrum that reaches 372. Half is carried by free paths of over 2.6 nm, in modes that hold 0.67% of the heat capacity. Half is carried by phonons that are faster than 1.4 km/s, and half by those that live longer than 1.9 ps. These medians follow whichever modes still carry the heat, so more scattering can raise them.", "By frequency, in steps of 25 cm⁻¹ from zero, the shares of the heat are 44, 21, 9, 7, 4, 3, 3, 2 and 1%, with 5% above 225. By branch, counted from the lowest at each wavevector, the first 6 carry 18, 29, 6, 7, 1 and 1%, and the other 54 together 38%.", "These are the 8 modes with the largest shares of the heat on this mesh of 270 wavevectors, each with its number of equivalent wavevectors, its frequency, speed and lifetime, and their joint share: branch 2 at q = (1/5, 1/3, 0), ×4, 20 cm⁻¹, 1.9 km/s, 10 ps, 5.4%; branch 2 at q = (1/5, 1/3, 1/9), ×8, 22 cm⁻¹, 1.5 km/s, 5.3 ps, 3.3%; branch 2 at q = (1/5, 0, 1/9), ×4, 16 cm⁻¹, 1.8 km/s, 7.7 ps, 3.3%; branch 3 at q = (1/5, 0, 0), ×2, 24 cm⁻¹, 3.7 km/s, 3.2 ps, 3.1%; branch 1 at q = (0, 0, 1/9), ×2, 10 cm⁻¹, 1.7 km/s, 15 ps, 2.9%; branch 4 at q = (1/5, 0, 1/9), ×4, 32 cm⁻¹, 3.2 km/s, 2.2 ps, 2.7%; branch 2 at q = (1/5, 0, 0), ×2, 11 cm⁻¹, 1.8 km/s, 11 ps, 2.6%; branch 2 at q = (0, 0, 1/9), ×2, 11 cm⁻¹, 1.8 km/s, 12 ps, 2.4%. The modes nearest Γ also stand for the longer waves that the mesh misses, so their shares, and those of the lowest frequencies, depend on the mesh. The four-phonon rates are sampled at random, so the lifetime and share of a mode that is scattered mostly that way can be far off.", "It would be 18% higher without four-phonon scattering, the same with one isotope of each element, and the same by relaxation times, which treat every collision as resisting the flow. Tunnelling between modes gives 70% of it, or 0.34 W/(m K), which is left out of the shares of the heat above. Our own correction for the longest sound waves, which phono3py's mesh samples poorly, gives 4% of the conductivity. In grains of 100 nm, whose walls scatter every phonon, it is 0.47 W/(m K), or 98% as much. That includes 0.34 W/(m K) of tunnelling, which was calculated again with the walls' scattering added to the modes' widths. Of the heat in those grains, tunnelling aside, half is carried below 30 cm⁻¹ and nine tenths below 171, and the lowest three branches carry 51%. With tunnelling, the conductivity within such a grain is 0.48 W/(m K) along a, 0.41 along b and 0.52 along c. Tunnelling isn't calculated again for the mean values without four-phonon scattering and with one isotope of each element, but is held at 0.34 W/(m K).", "By the fitted force constants, the lowest optical mode at Γ is 30 cm⁻¹, moving the atoms mostly along a, with 97% of its kinetic energy on Bi (90% on Bi2); and the lowest mode of the waves that double the cell, at the zone-boundary point q = (1, 0, 0) ≡ (0, 1, 0), is 22 cm⁻¹, moving the atoms mostly along a, with 97% of its kinetic energy on Bi (74% on Bi2 and 23% on Bi1). Under 40 cm⁻¹ the fit can be off by tens of cm⁻¹, and can hide a weak instability. A mode can be low because its atoms are heavy, so these shares needn't show which atom is held most loosely.", "At 600 K its phonons are strongly damped. Heat then also shifts their frequencies, which is left out, and can change the value by a third or more.", "A separate calculation of its harmonic spectrum, by frozen waves, found no imaginary mode at its own wavevectors."]}, "run_times": {"this_property": ["Drawing of randomly displaced supercells: 2 s on 4 vCPUs (AMD EPYC).", "r²SCAN+rVV10 single point, 74 runs: from 9 s (60 atoms, 6 k-points) to 62 s (100 atoms, 9 k-points) on 16 vCPUs, summing to 30 min.", "r²SCAN DFPT permittivity and Born charges with their ground state (20 atoms, 36 k-points, further k-points of its own for the field's response): 52 s on 16 vCPUs (AMD EPYC).", "phono3py and FourPhonon, phonon Boltzmann transport with three-phonon scattering and randomly sampled four-phonon processes, after a fit of force constants to given forces (20 atoms, 270 three-phonon q-points): 6.8 min on 16 vCPUs (Intel Xeon).", "Together these used 10 vCPU-hours."]}}